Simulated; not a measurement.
{"film": "amorphous In–Ga–Zn oxide (In:Ga:Zn = 1:1:4)", "defect": "one added H", "method": "Plane-wave PAW DFT in VASP 6.6.1, with the potentials In_d, Ga_d_GW, Zn, O and H, at 450 eV, in a periodic amorphous cell of about 72 metal atoms, made self-consistent at the one k-point (¼, ¼, ¼). Each run begins with a rough one in PBEsol, which in a charged cell gives a BRMIX warning, as it starts from neutral atoms. Every run is a single point at a structure that r²SCAN relaxed in our DFT code, in a cell that a learned potential had quenched. A defect's structure is a minimum from a search about one site. It needn't be the lowest there, nor its charge the stable one. The cell has one defect for about 100 O, and a uniform background cancels any charge. Its O are matched to the perfect film's by the least movement, which also names any vacant site, and a distance from the defect is from the nearest of that site and its H. The O K edge is the absorption of X-rays by one O's 1s electron, in the dipole approximation, as the mean of three polarisations. The cell is made self-consistent, without spin, with a whole 1s electron or half of one taken from that O and from the cell, in the meta-GGA r²SCAN or LAK. With that density held, the empty levels are found at four special k-points. A line's energy is its level, plus the cost in total energy of the whole hole in the same functional, plus one constant for each method, which puts crystalline ZnO's highest peak at 537.6 eV, the median of seven published spectra, which span 1.1 eV. Lines are Gaussians, 1 eV wide at half height, and there are no vibrations or excitations of a second electron. Everything is for 528 to 548 eV. The edge is where the cross-section first reaches 0.25 Mb, the mean energy is weighted by it, and a peak is a maximum that stands out by 3% of the highest. An initial-state shift is the depth of r²SCAN's 1s level with no hole, less the mean in the perfect cell. For that, the levels of the half of the atoms that lie furthest from the defect are aligned with the perfect cell's. The O is the hydroxyl's, or at a vacancy the one within 4 Å whose level the vacancy changes most, up or down. It's compared with the O at the same site of the perfect film. A film's spectrum would be the mean over all its O. The initial-state shifts aren't corrected for the charged defect's periodic images or background. In, Ga and Zn count as bonded to O within 2.65, 2.35 and 2.5 Å, and to H within 2.45, 2.2 and 2.25, and H to O within 1.3.", "film's_making": "The film is modelled by 6 cubic, periodic and stoichiometric cells of 156 atoms, with no surface and no hydrogen of their own. A learned potential cooled each from a melt, at 10 K/ps from 1,900 to 700 K, at no pressure. 2 more of this film's cells were dropped for beginning to crystallise. r²SCAN relaxed the cells to zero pressure, though a cube keeps a shear stress of about 1 GPa, and aged them: it put a vacancy (neutral, and +2) or a proton at each O, or a hydride beside each metal atom, relaxed, undid that and relaxed again, and kept any form that was over 0.04 eV lower with no O–O or metal–metal bond. A wider search can still find lower ones. A sputtered or ALD film isn't made so, and its structure may differ.", "known_errors": "At three sites in r²SCAN with a whole hole, a 3×3×3 mesh in place of the four k-points changed the cross-section by 1% on average, and moved the edge and peaks by at most 0.1 eV, though a faint peak can come or go. No larger cell was tried, and no second code has repeated a spectrum.", "lab_check": "Six measured peaks of crystalline β-Ga₂O₃, In₂O₃ and Mg(OH)₂ were compared with our nearest ones. On the scale that we had fixed beforehand, from the highest peaks of ZnO and MgO, r²SCAN's with a whole hole were 1.0 eV off on average, or 30% of the peaks' spacing, which misses our bar of 15%. That matched different peaks of MgO, so after seeing the spectra we set the scale here on ZnO alone. On it the miss is 0.5 eV (15%) with a whole hole in either functional, which is no fresh test. Half a hole does as well on the oxides, but gives no separate first peak in the hydroxide. The heights weren't checked, and we found no measured spectrum of a film like these or of a defect.", "series": "O K edges: added H atoms in amorphous In–Ga–Zn oxide (In:Ga:Zn = 1:1:4)", "cell": {"name": "cell 6, site 102", "atoms_with_no_defect": "In12 Ga12 Zn48 O84", "side_Å": 12.51, "film's_density_g/cm³": 5.7}, "charge": "+1", "hydrogen_is": "a hydroxyl", "atoms_within_4_Å_of_the_defect_or_described_below,_by_their_numbers_in_this_cell,_xyz_in_Å": "H 156: 0.00 0.00 0.00; O 114: -0.62 0.64 0.47; O 92: 0.79 -1.29 -0.74; Zn 39: -2.35 -0.03 -0.27; Ga 21: -0.54 0.15 2.33; Zn 24: 1.87 -1.59 0.77; O 132: 1.46 0.10 2.12; O 123: 0.82 1.09 -2.25; In 11: -0.56 2.41 -1.08; Ga 22: 1.58 -0.61 -2.27; O 80: -1.91 1.00 -2.02; Zn 71: -0.47 -2.84 -0.72; O 102: -2.21 -1.93 -0.54; O 84: 2.94 1.57 -0.02; O 143: -0.39 -1.55 3.04; Ga 14: 2.46 1.65 1.81; O 135: -2.55 -0.14 2.50; Zn 54: -0.92 0.15 -3.60; O 99: -0.53 3.77 0.55; Zn 36: 3.86 -0.10 -0.43", "about_this_form": ["The film doesn't go back once this defect is undone, so its changes include a lasting rearrangement."], "O": "atom 114", "is": "a hydroxyl's O", "neighbours_(and_how_many_O_each_metal_has)": "Ga at 1.92 Å (5 O), Zn at 2.00 Å (4 O), In at 2.35 Å (6 O); H at 1.008 Å", "from_the_defect_Å": 1.01, "in_the_perfect_film": "Ga at 1.82 Å (5 O), Zn at 1.91 Å (4 O), In at 2.10 Å (6 O)", "moved_from_there_Å": 0.36, "initial-state_shift_in_r²SCAN_eV": 1.56, "of_which_the_change_from_the_perfect_film_eV": 1.69, "absorption_in_the_perfect_film": {"cross-section_in_Mb_at_every_0.5_eV_from_528_eV": {"r²SCAN, whole hole": "0.00 0.00 0.00 0.00 0.00 0.00 0.02 0.08 0.22 0.41 0.64 0.90 0.99 0.96 0.94 0.90 0.84 0.72 0.68 0.73 0.71 0.66 0.65 0.59 0.53 0.50 0.43 0.36 0.32 0.34 0.38 0.42 0.44 0.44 0.43 0.43 0.40 0.37 0.38 0.41 0.41", "r²SCAN, half a hole": "0.00 0.00 0.00 0.00 0.00 0.02 0.06 0.13 0.22 0.34 0.51 0.72 0.84 0.97 1.04 1.03 0.96 0.88 0.87 0.93 0.92 0.87 0.79 0.72 0.70 0.63 0.52 0.44 0.41 0.44 0.49 0.52 0.53 0.51 0.50 0.48 0.45 0.44 0.47 0.49 0.45", "LAK, whole hole": "0.00 0.00 0.00 0.00 0.00 0.00 0.02 0.09 0.22 0.42 0.67 0.92 0.99 0.97 0.94 0.88 0.81 0.69 0.66 0.70 0.68 0.62 0.62 0.58 0.52 0.48 0.42 0.34 0.31 0.32 0.36 0.40 0.42 0.43 0.43 0.43 0.40 0.37 0.37 0.40 0.41"}, "peaks_in_eV_(and_Mb)": {"r²SCAN, whole hole": "533.9 (0.99), 537.6 (0.74), 544.1 (0.44)", "r²SCAN, half a hole": "535.1 (1.04), 537.7 (0.94), 543.8 (0.53), 547.4 (0.49)", "LAK, whole hole": "533.9 (0.99), 537.6 (0.71), 545.1 (0.43)"}, "edge_eV": {"r²SCAN, whole hole": 532.1, "r²SCAN, half a hole": 532.12, "LAK, whole hole": 532.08}, "mean_energy_eV": {"r²SCAN, whole hole": 538.74, "r²SCAN, half a hole": 539.05, "LAK, whole hole": 538.69}}, "absorption_with_the_defect": {"cross-section_in_Mb_at_every_0.5_eV_from_528_eV": {"r²SCAN, whole hole": "0.00 0.00 0.00 0.00 0.00 0.00 0.00 0.00 0.00 0.00 0.01 0.07 0.24 0.49 0.77 0.96 0.96 0.90 0.95 1.07 1.17 1.21 1.38 1.53 1.30 0.96 0.68 0.51 0.43 0.38 0.33 0.31 0.31 0.32 0.33 0.36 0.39 0.40 0.40 0.37 0.34", "r²SCAN, half a hole": "0.00 0.00 0.00 0.00 0.00 0.00 0.00 0.00 0.00 0.01 0.05 0.12 0.23 0.38 0.61 0.82 0.84 0.84 0.87 0.85 0.75 0.73 0.86 1.27 1.82 1.94 1.46 1.03 0.77 0.58 0.48 0.45 0.43 0.43 0.46 0.48 0.49 0.49 0.47 0.42 0.38", "LAK, whole hole": "0.00 0.00 0.00 0.00 0.00 0.00 0.00 0.00 0.00 0.00 0.01 0.06 0.21 0.45 0.74 0.95 0.98 0.93 0.98 1.09 1.17 1.19 1.31 1.43 1.24 0.94 0.71 0.53 0.43 0.37 0.33 0.30 0.30 0.31 0.32 0.35 0.38 0.40 0.41 0.38 0.34"}, "peaks_in_eV_(and_Mb)": {"r²SCAN, whole hole": "535.7 (0.98), 539.4 (1.53), 546.7 (0.41)", "r²SCAN, half a hole": "537.1 (0.88), 540.3 (1.98), 546.2 (0.49)", "LAK, whole hole": "535.8 (0.99), 539.4 (1.43), 546.9 (0.41)"}, "edge_eV": {"r²SCAN, whole hole": 534.03, "r²SCAN, half a hole": 534.07, "LAK, whole hole": 534.1}, "mean_energy_eV": {"r²SCAN, whole hole": 539.62, "r²SCAN, half a hole": 540.29, "LAK, whole hole": 539.63}}, "change_from_the_perfect_film_eV": {"edge": {"r²SCAN, whole hole": 1.93, "r²SCAN, half a hole": 1.95, "LAK, whole hole": 2.02}, "mean energy": {"r²SCAN, whole hole": 0.88, "r²SCAN, half a hole": 1.24, "LAK, whole hole": 0.94}}, "run_times": ["r²SCAN ground state, with core levels and field gradients, in VASP, 2 runs (156 to 157 atoms): 596 to 728 s each on 16 vCPUs (AMD EPYC, Intel Xeon).", "r²SCAN single point with a core hole, and its absorption at that density, in VASP, 2 runs (156 to 157 atoms): 1,306 to 2,275 s each on 16 vCPUs (AMD EPYC).", "r²SCAN single point with half a core hole, and its absorption at that density, in VASP, 2 runs (156 to 157 atoms): 1,570 to 1,990 s each on 16 vCPUs (AMD EPYC, Intel Xeon).", "LAK single point with a core hole, and its absorption at that density, in VASP, 2 runs (156 to 157 atoms): 1,707 to 1,938 s each on 16 vCPUs (AMD EPYC, Intel Xeon).", "LAK ground state, with core levels and field gradients, in VASP, 2 runs (156 to 157 atoms): 534 to 651 s each on 16 vCPUs (AMD EPYC, Intel Xeon)."]}